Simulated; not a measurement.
{"formula": "AgZnPO4", "space_group": "P2_1/c", "property": "surface energy and band edges", "of": {"face": "(0 1 0)", "termination": "ZnO2, with O at 0.44 Å beneath it as cut"}, "method": {"name": "r²SCAN on a slab, with HSE06 for the band edges that are marked so", "program": "dft", "known_error": "In our tests on ten faces, ionisation energies were on average 0.4 eV off in HSE06 and 0.8 in r²SCAN, and up to 1.1 and 1.7 too low (MgO), and seven faces' affinities 0.3 and 0.4 eV off on average, and up to 0.9 and 1.2; the surface energy is untested."}, "notes": ["The band edges are the crystal's own, and leave out the face's states in the gap.", "The cut breaks 5.3 Ag–O (2.52 Å) and 5.3 Zn–O (1.95 Å) bonds per nm², for the two new faces together.", "The slab is bare and stoichiometric. A learned potential (PET-OMat) chose its cut and starting positions, from which r²SCAN relaxed it, with its middle held. A reconstruction may have been missed.", "The remaining notes are on the crystal's structure and ground state.", "r²SCAN puts Cu's and Ag's filled d levels too high, so such a compound's gap is typically 0.8 to 1.5 eV too narrow, and can close."], "structure": {"cell": {"a": 5.119, "b": 10.447, "c": 8.871, "beta": 124.08}, "sites": [["Ag", "4e", 0.1705, 0.1058, 0.4843], ["Zn", "4e", 0.3429, 0.6579, 0.5262], ["P", "4e", 0.3853, 0.1059, 0.2066], ["O", "4e", 0.0709, 0.1221, 0.1905], ["O", "4e", 0.3509, 0.671, 0.1155], ["O", "4e", 0.351, 0.1645, 0.0377], ["O", "4e", 0.4771, 0.5371, 0.7237]], "relaxed_in": "r²SCAN", "starting_structure": "a measured one from the Crystallography Open Database", "slab": {"atoms": 56, "thickness_A": 20.9, "surface_cell": {"a": 5.12, "b": 7.35, "gamma": 88.8}}}, "values": {"surface_energy_J_per_m2": 0.59, "ionisation_energy_eV": 6.52, "electron_affinity_eV": 4.26, "ionisation_energy_hse06_eV": 7.41, "electron_affinity_hse06_eV": 3.82, "gap_at_face_eV": 2.0, "filled_surface_states_above_valence_top_eV": 0.26, "tensile_surface_stress_averaged_over_directions_N_per_m": -0.2, "outer_atoms_move_out_from_slab_middle_A": {"Zn": -0.43, "O": {"least": -0.12, "greatest": 0.02}}}, "ground_state": {"method": "r²SCAN", "program": "dft", "energy_above_hull_meV_per_atom": 0, "magnetic_order": "none"}, "notes_on_the_results": {"notes": ["The remaining notes are on the crystal's structure and ground state.", "An estimate puts this formula's other structure higher. It rests on a stored DFT result in the DFT code's r²SCAN+rVV10, shifted by a fit to the scale of the DFT code's r²SCAN. Only the shift depends on a structure that a learned potential relaxed."]}, "run_times": {"this_property": ["The learned potential PET-OMat, first guess at the structure, which DFT may not use (28 atoms): 8 s on 4 vCPUs (AMD EPYC).", "The learned potential PET-OMat, screening and relaxations of candidate slabs, 4 runs: from 2.6 min (at most 128 atoms, 1 face) to 15 min (at most 128 atoms, 13 faces) on 16 vCPUs, summing to 29 min.", "r²SCAN relaxation in a fixed cell, 6 runs (cell with vacuum): from 20 s (28 atoms, 12 k-points, 6 steps) to 2.1 min (140 atoms, 4 k-points, 8 steps) on 16 vCPUs (AMD EPYC), summing to 5.9 min.", "r²SCAN single point, 7 runs (cell with vacuum): from 21 s (84 atoms, 3 k-points) to 85 s (140 atoms, 8 k-points) on 16 vCPUs (AMD EPYC), summing to 4.9 min.", "r²SCAN single point, 5 runs (28 atoms): from 19 s (6 k-points, cell with vacuum) to 35 s (12 k-points, cell with vacuum) on 4 vCPUs (AMD EPYC), summing to 2.1 min.", "r²SCAN single point with band energies, 3 runs (cell with vacuum): from 54 s (56 atoms, 12 k-points, bands at 29 k-points) to 3.1 min (140 atoms, 8 k-points, bands at 14 k-points) on 16 vCPUs (AMD EPYC), summing to 6.1 min.", "r²SCAN single point with band energies, 2 runs (28 atoms, bands at 1 k-point): 14 s (16 k-points) and 19 s (45 k-points) on 4 vCPUs (AMD EPYC).", "HSE06 single point with band energies (28 atoms, 45 k-points, bands at 3 k-points): 49 s on 16 vCPUs (AMD EPYC).", "HSE06 single point, 3 runs (cell with vacuum): from 33 s (28 atoms, 6 k-points) to 2.8 min (84 atoms, 4 k-points) on 16 vCPUs (AMD EPYC), summing to 4.9 min.", "Together these used 14 vCPU-hours.", "These runs were for 3 cuts of its faces together."]}}